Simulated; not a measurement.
{"formula": "ZnF3", "space_group": "R-3c", "property": "lattice thermal conductivity", "of": {"temperature_K": 600}, "method": {"name": "the phonons' Boltzmann equation with three-phonon, four-phonon and isotope scattering but none by electrons or spins, and wave-like tunnelling between branches, on forces from r²SCAN", "program": "The DFT code, phono3py 4.13 and FourPhonon 1.3, with our own scripts for the force constants", "known_error": "In our tests near 300 K, some in PBEsol, crystals that were too anharmonic for this method or had imaginary modes came out at 0.3 to 4 times the measured value."}, "notes": ["The supercells' electrons are smeared by 0.2 eV, which weakens any anomaly that comes from the Fermi surface.", "Wavevectors q are in the reciprocal axes of the conventional cell.", "The remaining notes are on the crystal's structure and ground state.", "Without a U, r²SCAN can turn an insulating oxide or halide with moments into a metal.", "r²SCAN can give a metal moments that are too large, or that the real one lacks, and can choose the wrong order."], "caution": "Some of these results are doubtful; see the notes after them.", "structure": {"cell": {"a": 4.981, "c": 13.294}, "sites": [["Zn", "6b", 0, 0, 0], ["F", "18e", 0.3745, 0, 0.25]], "relaxed_in": "r²SCAN", "starting_structure": "a calculated one from the Alexandria database"}, "values": {"conductivity_W_per_m_K": null}, "ground_state": {"method": "r²SCAN", "program": "dft", "energy_above_hull_meV_per_atom": 101, "magnetic_order": "ferromagnetic"}, "notes_on_the_results": {"notes": ["The conductivity isn't settled, since in displacements as large as thermal motion's at 600 K the cubic forces are 36.9% of the harmonic ones, and we trust force constants of the lattice at rest only up to 30%. The fitted force constants give no imaginary phonon.", "Its phonons' widths are on average 11.4% of their frequencies, where we trust this perturbation theory only up to 8%. The solution itself came to 2.79 W/(m K), as a mean over directions. That and the figures below may be far off, and count as no values. In our tests, crystals that were too anharmonic mostly came out at 0.4 to 0.9 times their measured conductivities, but CuI at 4 times. The force constants were fitted to the forces in 108 randomly displaced supercells, without the long-range forces of Born charges, which need a gap.", "By direction, the solution came to 2.38 W/(m K) in the plane of a and b, and 3.61 along c.", "The forces are those of the ferromagnetic state that was calculated, at 0 K. Heat that the spins carry is left out, and so is their scattering of phonons. That scattering would lower the lattice's part, above all where the spins are disordered. In r²SCAN the crystal has no gap, or one of under 0.1 eV. Heat that electrons carry, which is most of a good metal's, is left out, and so is their scattering of phonons. In our test, InAs, InSb and black phosphorus, whose calculated gaps are under 0.1 eV, came within 13% of their measured conductivities. Cu, TiC and θ-TaN came within 15% of the lattice's part in published calculations that have that scattering, but W was 4 times as high. Al was about 2 to 3.5 times as high as published even without it. TiN, HfN, TaC and NbC, which were checked for their high values, were 4 to 9 times as high as published lattice parts.", "The heat capacity is 3.36 MJ/(m³ K). In displacements as large as classical thermal motion's, the cubic forces are 37% of the harmonic ones. The strongest bonds set that figure, which says little of a loosely held atom. Over all the modes, most of which carry little heat, the phonons' widths are on average 11.4% of their frequencies. Four-phonon collisions make 13% of the scattering of those that carry the heat.", "Half of the heat is carried by phonons below 70 cm⁻¹, and nine tenths below 334, in a spectrum that reaches 515. Half is carried by free paths of over 4.8 nm, in modes that hold 2.6% of the heat capacity. Half is carried by phonons that are faster than 2.8 km/s, and half by those that live longer than 1.7 ps. These medians follow whichever modes still carry the heat, so more scattering can raise them.", "By frequency, in steps of 50 cm⁻¹ from zero, the shares of the heat are 33, 38, 7, 5, 3, 2, 2, 3 and 3%, with 3% above 450. By branch, counted from the lowest at each wavevector, the first 6 carry 32, 27, 16, 1, 1 and 1%, and the other 18 together 22%.", "These are the 8 modes with the largest shares of the heat on this mesh of 1,089 wavevectors, each with its number of equivalent wavevectors, its frequency, speed and lifetime, and their joint share: branch 1 at q = (1/11, 0, 0), ×6, 19 cm⁻¹, 3.7 km/s, 18 ps, 4.2%; branch 2 at q = (1/11, 0, 0), ×6, 19 cm⁻¹, 3.2 km/s, 17 ps, 3.0%; branch 3 at q = (1/11, 0, 0), ×6, 29 cm⁻¹, 4.9 km/s, 6.0 ps, 2.6%; branch 2 at q = (0, 1/11, 1/3), ×6, 26 cm⁻¹, 3.2 km/s, 13 ps, 2.5%; branch 2 at q = (1/11, 1/11, 1/3), ×12, 38 cm⁻¹, 3.6 km/s, 4.9 ps, 1.8%; branch 1 at q = (1/11, 1/11, 1/3), ×12, 31 cm⁻¹, 2.8 km/s, 7.7 ps, 1.6%; branch 3 at q = (0, 0, 1/3), ×2, 38 cm⁻¹, 4.5 km/s, 9.5 ps, 1.6%; branch 1 at q = (1/11, 0, 1/3), ×6, 21 cm⁻¹, 1.9 km/s, 19 ps, 1.3%. The modes nearest Γ also stand for the longer waves that the mesh misses, so their shares, and those of the lowest frequencies, depend on the mesh.", "It would be 13% higher without four-phonon scattering, the same with one isotope of each element, and 4% lower by relaxation times, which treat every collision as resisting the flow. Tunnelling between modes gives 21% of it, or 0.58 W/(m K), which is left out of the shares of the heat above. Our own correction for the longest sound waves, which phono3py's mesh samples poorly, gives 7% of the conductivity. In grains of 100 nm, whose walls scatter every phonon, it is 2.55 W/(m K), or 91% as much. That includes 0.58 W/(m K) of tunnelling, which was calculated again with the walls' scattering added to the modes' widths. Of the heat in those grains, tunnelling aside, half is carried below 76 cm⁻¹ and nine tenths below 351, and the lowest three branches carry 72%. With tunnelling, the conductivity within such a grain is 2.21 W/(m K) along a, 2.21 along b and 3.24 along c. Tunnelling isn't calculated again for the mean values without four-phonon scattering and with one isotope of each element, but is held at 0.58 W/(m K).", "By the fitted force constants, the lowest optical mode at Γ is 124 cm⁻¹, with 100% of its kinetic energy on F; and the lowest mode of the waves that double the cell, at q = (0, 1/2, 1), is 70 cm⁻¹, with 60% of its kinetic energy on Zn and 40% on F. A mode can be low because its atoms are heavy, so these shares needn't show which atom is held most loosely.", "At 600 K its phonons are strongly damped. Heat then also shifts their frequencies, which is left out, and can change the value by a third or more.", "A separate calculation of its harmonic spectrum, by frozen waves, found no imaginary mode at its own wavevectors.", "The remaining notes are on the crystal's structure and ground state.", "The Zn ions lie on a symmetry axis and, by a rough count from the net moment, may have their d level partly filled, and no run started from a Jahn–Teller distortion that alternates from ion to ion. So r²SCAN could have missed a gap that needs such a distortion, or an order of the orbitals or charges."]}, "run_times": {"this_property": ["Drawing of randomly displaced supercells: 1 s on 4 vCPUs (AMD EPYC).", "r²SCAN single point, 112 runs (spin-polarised): from 9 s (24 atoms, 60 k-points) to 59 s (40 atoms, 98 k-points) on 16 vCPUs, summing to 42 min.", "phono3py and FourPhonon, phonon Boltzmann transport with three-phonon scattering and randomly sampled four-phonon processes, after a fit of force constants to given forces (8 atoms, 1,089 three-phonon q-points): 3.0 min on 16 vCPUs (Intel Xeon).", "Together these used 12 vCPU-hours."]}}